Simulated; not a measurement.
{"formula": "Ta5Ga2C3", "space_group": "R-3m", "property": "relaxed structure and formation energy", "method": {"name": "r²SCAN", "program": "dft", "known_error": "On alloys and other crystals with few anions or none in our tests, it missed measured formation enthalpies by 0.05 eV per atom and volumes by 1.5% on average. Its competing phases and elements may have used one too. Put on one zero, their energies agreed within 0.13 meV per atom in nine of ten, but about one magnetic run in fifty ended in another state."}, "notes": ["A learned potential took the relaxation's first steps, and DFT finished it. No distortion of lower symmetry was looked for, except any that an order of spins or orbitals brings, so the crystal may be unstable against one.", "The values with spin–orbit coupling rest on a further run, with no atom moved. All the others leave it out.", "The hull is built from a list of measured and predicted phases of these elements, in the same method. Most of those were relaxed by a learned potential and then loosely by DFT, which in a few left the potential's cell as it was.", "In our tests the cohesive energies of 22 transition metals missed by 0.4 eV per atom on average, and a compound carries its elements' errors in proportion.", "The states at the Fermi level are averaged over about 0.1 eV.", "A label such as Ta1 counts that element's sites, in the structure's order.", "The formation energy is relative to bcc Ta, α-Ga and graphite.", "Our list of phases has no other structure of this formula, so none was compared."], "structure": {"cell": {"a": 3.099, "c": 48.81}, "sites": [["Ta", "3a", 0, 0, 0], ["Ta", "6c", 0, 0, 0.192], ["Ta", "6c", 0, 0, 0.2808], ["Ga", "6c", 0, 0, 0.097], ["C", "3b", 0, 0, 0.5], ["C", "6c", 0, 0, 0.3601]], "relaxed_in": "r²SCAN", "before_relaxation": {"source": "a calculated one, made by putting other elements into a structure from the Materials Project or the Crystallography Open Database and relaxing it with the learned potential PET-OMat", "space_group": "R-3m", "cell": {"a": 3.143, "c": 48.474}, "sites": [["Ta", "3a", 0, 0, 0], ["Ta", "6c", 0, 0, 0.1917], ["Ta", "6c", 0, 0, 0.2814], ["Ga", "6c", 0, 0, 0.0968], ["C", "3b", 0, 0, 0.5], ["C", "6c", 0, 0, 0.3606]]}}, "values": {"formation_energy_eV_per_atom": -0.615, "energy_above_hull_meV_per_atom": 0, "cohesive_energy_eV_per_atom": 7.44, "band_gap_eV": 0.0, "states_at_fermi_level_per_eV_per_atom": 0.2, "unenhanced_sommerfeld_coefficient_mJ_per_K2_per_mol_of_atoms": 0.47, "density_g_per_cm3": 13.26, "volume_Å3_per_atom": 13.53, "magnetic_order": "none", "formation_energy_with_spin_orbit_eV_per_atom": -0.614, "band_gap_with_spin_orbit_eV": 0.0, "states_at_fermi_level_with_spin_orbit_per_eV_per_atom": 0.2, "dimensions_of_bonding": 3, "is_polar": false, "nearest_neighbours_Å": {"Ta–C": 2.17, "Ta–Ga": 2.81}, "neighbours": {"Ta1": "6 C at 2.21 Å and 12 Ta (6 at 3.10 and 6 at 3.13 Å) [TaC₆ octahedron]", "Ta2": "3 C at 2.17 Å, 3 Ga at 2.81 Å and 9 Ta (3 at 3.05 and 6 at 3.10 Å)", "Ta3": "3 C at 2.19 Å, 3 Ga at 2.81 Å and 9 Ta (6 at 3.10 and 3 at 3.13 Å)", "Ga": "6 Ta at 2.81 Å and 6 Ga at 3.10 Å [anticuboctahedron]", "C1": "6 Ta at 2.17 Å [CTa₆ octahedron]", "C2": "6 Ta (3 at 2.19 and 3 at 2.21 Å) [CTa₆ octahedron]"}, "lowest_mixture_of_other_formulas": [{"formula": "Ta3GaC2", "space_group": "P6_3/mmc", "share_of_atoms": 0.6, "formation_energy_eV_per_atom": -0.64, "structure_is_by_analogy": true}, {"formula": "Ta2GaC", "space_group": "P6_3/mmc", "share_of_atoms": 0.4, "formation_energy_eV_per_atom": -0.577, "structure_is_from": "the Materials Project"}], "energy_above_that_mixture_meV_per_atom": 0}, "notes_on_the_results": {"notes": ["No lower state came from starting with parallel spins."]}, "run_times": {"relaxation_and_ground_state": ["The learned potential PET-MAD, first guess at the structure, which DFT may not use (10 atoms): 16 s on 4 vCPUs (AMD EPYC).", "r²SCAN single point, 5 runs (10 atoms): from 7 s (242 k-points, light settings) to 12 s (242 k-points, spin-polarised, light settings) on 4 vCPUs (AMD EPYC), summing to 50 s.", "r²SCAN relaxation (10 atoms, 361 k-points, 5 steps): 6 s on 16 vCPUs (AMD EPYC).", "r²SCAN single point with band energies (10 atoms, 338 k-points, bands at 179 k-points): 8 s on 16 vCPUs (AMD EPYC).", "r²SCAN single point with density of states (10 atoms, 169 k-points, 1,352-point k-mesh for the density of states): 15 s on 4 vCPUs (AMD EPYC).", "r²SCAN+SOC single point with density of states (10 atoms, 169 k-points, 1,352-point k-mesh for the density of states): 16 s on 16 vCPUs (AMD EPYC).", "Together these used 13 vCPU-minutes."]}}